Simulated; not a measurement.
{"formula": "Al", "space_group": "I4/mmm", "property": "Bader charges", "method": {"name": "r²SCAN, with Bader's analysis of the density", "program": "our DFT code", "known_error": "In our tests on over 100 crystals, our DFT code's and VASP's mean charges of an element differed by 0.01 e in the median, and by about 0.3 e at most, in perchlorates, where our DFT code's match a calculation with all the electrons."}, "notes": ["A Bader charge is not an oxidation state: in a salt it's usually smaller, and in an alloy it also counts how the atoms share the space.", "Our own script averages the atoms' charges, and gives any maximum of the density on a bond between two like atoms of a non-metal or metalloid to those atoms.", "Electrons between the atoms, as in an electride, count as an atom's unless the density has a maximum there."], "caution": "The crystal's structure or ground state is in some doubt; see the notes after the results.", "values": {"mean_charges_e": {"Al": 0.0}, "mean_basin_volumes_Å3": {"Al": 16.4}}, "structure": {"cell": {"a": 3.417, "c": 2.801}, "sites": [["Al", "2a", 0, 0, 0]], "relaxed_in": "r²SCAN", "starting_structure": "a calculated one from the Alexandria database"}, "ground_state": {"method": "r²SCAN", "program": "our DFT code", "energy_above_hull_meV_per_atom": 94, "magnetic_order": "none"}, "notes_on_the_results": {"notes": ["The remaining notes are on the crystal's structure and ground state.", "Another structure of this formula, a measured one (COD 9012002) in space group Fm-3m, lies 93 meV per atom below the crystal."]}, "run_times": {"this_property": ["Our DFT code, r²SCAN single point with Bader charges (1 atom, 24×24×24 k-mesh): 4 s on 4 vCPUs (Intel Xeon)."]}}